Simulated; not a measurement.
{"material": "amorphous SiO₂/largely crystalline HfO₂ with an oxide layer of 50% Ta and 50% Y", "family": "dipole layers between amorphous silica and largely crystalline hafnia", "design": {"dopant": "Y", "codopant": "Ta", "share": 50}, "added_cations_1e14_per_cm2": {"Ta": 3.63, "Y": 3.63}, "method": "Learned potentials made this structure. NEP89 quenched the two films, and PET-MAD relaxed them, and then, with every mass set to 25 u, melted the middle of the stack at 5000 K, held it at 3200 K for 4.5 ps, cooled it to 1400 K in 9 ps and then to 100 K, and relaxed it. r²SCAN at 500 eV (PAW, Γ point, dipole correction) then relaxed it for up to 12 steps, towards 0.12 eV/Å. Atoms tagged 0 stayed where the potentials put them, and those tagged 2 moved as one body. The undoped stacks' and crystalline oxides' values were calculated beforehand in the DFT code, with the same PAW files. A threshold shift is the vacuum step of a blank, which is the same stack with a layer of HfO₂, less this stack's.", "check_against_measurements": "This method missed its check: for six elements, differences between mean shifts were 0.32 V off, where 0.25 was allowed and predicting no change gives 0.44. That supports a large change's direction, and not its size. The other quantities are unchecked. Measured with Y alone, in other stacks: −0.14 V for 0.1 nm of its oxide, and −0.22 V for 0.7 nm (Zheng et al., IEEE Transactions on Electron Devices, 2022).", "limits": "There is no silicon channel, gate metal or fixed charge, and the layer was put at the interface by hand. The potentials have no explicit long-range electrostatics. PET-MAD's energies favour large dipoles more than r²SCAN's do, so it probably exaggerates differences between layers. The slab's free faces can set its gap. The melt's height is fixed by an assumed volume for each oxide, which the added thickness mostly repeats.", "note": "This is one small glass. Its step scatters from glass to glass by 0.6 to 1.2 V, depending on the layer, so only the mean of many is a prediction. A state's shares are as the DFT code divides it among the atoms, and another division would give other shares.", "zero_of_the_shifts": "The blank only adds HfO₂ to HfO₂, which should shift nothing, yet its vacuum step lies 0.26 ± 0.05 V from that of the stack with no layer, for an unknown cause. So the zero of these shifts is unsure by about that much, and those from the blank were mostly more negative than the measured ones. This layer's mean shift is negative from the blank and positive from the stack with no layer, so the calculation doesn't show which way it moves a threshold.", "threshold_shift_of_all_cells_V": {"mean": -0.255, "standard_error": 0.076, "cells": 125, "mean_from_the_stack_with_no_layer": 0.014}, "r2SCAN": {"vacuum_step_hafnia_less_silica_eV": -2.307, "slab_gap_eV": 2.981, "highest_filled_state_shares": {"Si": 0.05, "O": 0.95, "Hf": 0.0, "Ta": 0.0, "Y": 0.0}, "lowest_empty_state_shares": {"Si": 0.0, "O": 0.34, "Hf": 0.08, "Ta": 0.57, "Y": 0.01}, "threshold_shift_V": 0.375, "largest_force_left_eV_per_angstrom": 0.76, "dopants": {"Ta": {"effective_coordination_number": 5.57, "oxygen_bond_angstrom": 1.975, "share_of_its_oxygens_on_Si": 0.15, "share_of_its_oxygens_on_Hf": 0.6}, "Y": {"effective_coordination_number": 5.37, "oxygen_bond_angstrom": 2.271, "share_of_its_oxygens_on_Si": 0.36, "share_of_its_oxygens_on_Hf": 0.41}}, "Si_O_Si_bridges": 43, "oxygens_on_one_Si": 10, "O_O_bonds": 0}, "structure_from_the_learned_potentials": {"cell_angstrom": [10.5, 10.5, 30.0], "elements": "Si O O O O Si Si O O O Si O Si O O Si Si O Si Si O O O O O O O Si O O Si O O O O O O O Si O Si Si O O Si O Si O O O O Si O O O O Si O O O Si O O Si O O Si O O Si Si Si O Hf Hf O O O O O O O O Hf O Hf O O O O O Hf O Hf O Hf O O O O O Hf Hf O O Hf Hf O O O O O Hf Hf O O O O Hf Hf O O O O Hf Hf O O O O Hf Hf O O Hf Hf O Hf Hf O O O Hf O O Ta O O Ta Ta O Y Y O O O Y O Y O O O Ta O O O O O", "tags": "000001011011011100101010101100101100001101100101011011011110000110100100221222121111112221212121122121112212111222111122122112111222222112212211111111111111111111111111", "positions_angstrom": [[2.89, 8.423, 6.05], [7.888, 6.806, 6.398], [8.286, 2.009, 7.376], [9.665, 8.575, 5.902], [4.387, 8.602, 5.474], [7.917, 4.024, 11.232], [6.776, 9.222, 8.931], [4.032, 3.654, 10.133], [8.659, 8.405, 13.318], [8.072, 8.752, 8.067], [1.044, 1.988, 12.404], [1.739, 5.424, 10.728], [1.938, 3.24, 7.116], [6.012, 9.817, 10.184], [8.279, 5.145, 16.394], [8.569, 6.612, 9.89], [1.843, 8.073, 8.591], [3.144, 2.26, 6.637], [7.36, 9.314, 13.739], [1.388, 6.0, 6.591], [5.828, 1.729, 10.916], [4.971, 0.527, 5.884], [0.191, 8.88, 14.899], [1.742, 9.541, 5.692], [10.055, 7.206, 10.244], [8.966, 5.626, 8.586], [7.292, 7.647, 9.861], [10.12, 7.791, 13.805], [0.643, 9.047, 8.049], [0.4, 2.81, 6.812], [9.495, 1.554, 10.261], [2.182, 4.626, 6.354], [4.516, 1.561, 13.639], [7.962, 3.452, 12.766], [7.006, 9.18, 5.639], [5.868, 2.868, 6.329], [1.496, 6.551, 8.123], [10.315, 5.756, 6.294], [3.346, 0.51, 13.876], [6.081, 8.366, 14.118], [8.16, 8.385, 6.473], [6.765, 0.406, 11.066], [8.389, 5.554, 11.13], [10.125, 0.452, 6.422], [8.85, 5.644, 6.962], [10.441, 1.189, 11.497], [0.329, 9.528, 6.512], [1.97, 7.997, 10.204], [4.987, 1.571, 8.388], [8.896, 3.064, 10.335], [0.647, 7.366, 12.553], [9.874, 1.693, 7.394], [8.188, 0.564, 10.282], [6.3, 4.021, 10.969], [2.157, 7.042, 5.614], [3.758, 9.444, 13.627], [4.48, 8.209, 14.403], [1.892, 2.924, 11.362], [7.642, 10.3, 14.973], [5.635, 9.435, 7.804], [4.702, 1.822, 6.795], [6.578, 3.609, 8.69], [3.113, 8.473, 7.666], [0.973, 6.917, 10.988], [0.319, 2.807, 13.559], [1.97, 3.516, 8.701], [2.391, 3.949, 10.215], [10.328, 1.296, 8.878], [8.047, 4.34, 6.498], [5.438, 2.863, 9.653], [7.188, 3.207, 7.22], [5.518, 9.542, 6.191], [3.578, 2.201, 22.698], [0.077, 0.73, 24.091], [5.417, 7.548, 19.296], [7.073, 2.2, 22.703], [5.322, 4.688, 24.468], [5.328, 7.129, 24.519], [8.791, 6.17, 20.768], [5.329, 9.937, 24.464], [7.025, 6.377, 18.896], [1.97, 8.805, 20.676], [8.823, 8.87, 20.851], [3.643, 10.25, 20.452], [7.04, 8.86, 18.971], [5.349, 2.385, 19.05], [0.074, 4.728, 22.511], [0.072, 7.452, 22.706], [0.083, 9.979, 22.507], [0.08, 8.59, 19.013], [1.83, 9.934, 24.462], [8.698, 7.542, 19.215], [3.575, 4.729, 22.512], [3.518, 5.0, 20.351], [0.075, 2.203, 22.705], [7.106, 4.94, 20.399], [6.322, 4.02, 14.776], [3.576, 7.449, 22.708], [8.823, 4.688, 24.467], [3.617, 6.516, 18.704], [7.08, 7.447, 22.7], [10.338, 9.342, 16.818], [10.443, 4.905, 20.355], [7.005, 1.112, 18.733], [1.83, 1.876, 24.514], [3.578, 0.73, 24.089], [7.164, 0.81, 16.592], [8.822, 7.132, 24.526], [9.835, 5.852, 18.589], [5.333, 3.601, 20.787], [8.935, 0.824, 20.45], [3.582, 9.974, 22.508], [7.076, 5.982, 24.095], [8.824, 3.318, 22.993], [5.224, 5.379, 16.912], [1.649, 6.198, 20.133], [1.95, 0.895, 20.786], [8.177, 2.578, 16.334], [7.075, 0.732, 24.094], [8.825, 8.568, 22.991], [5.301, 0.893, 20.524], [1.823, 4.684, 24.467], [8.83, 9.941, 24.459], [8.79, 3.612, 20.754], [1.879, 2.304, 19.322], [1.825, 8.565, 22.991], [0.476, 0.916, 18.757], [3.493, 0.993, 18.555], [5.437, 10.268, 16.901], [5.323, 1.881, 24.521], [5.325, 3.32, 22.993], [5.329, 8.566, 22.992], [1.819, 7.126, 24.52], [7.076, 9.978, 22.51], [0.071, 5.98, 24.096], [7.161, 10.303, 20.376], [1.861, 3.682, 20.899], [1.826, 3.318, 22.991], [3.573, 5.98, 24.098], [0.317, 3.498, 18.918], [8.824, 1.88, 24.52], [7.077, 4.725, 22.512], [0.121, 10.203, 20.382], [6.956, 3.74, 18.724], [3.53, 3.573, 18.907], [6.574, 4.147, 16.59], [9.926, 6.408, 14.669], [2.971, 0.541, 15.514], [3.611, 10.144, 17.014], [2.014, 7.749, 18.901], [6.962, 10.386, 12.555], [9.046, 2.204, 18.695], [3.366, 6.162, 16.214], [8.992, 0.205, 17.268], [3.957, 6.698, 14.217], [5.627, 2.456, 16.965], [5.664, 3.175, 12.919], [3.979, 8.354, 16.037], [9.237, 3.699, 14.597], [1.39, 6.828, 17.248], [3.787, 8.915, 18.818], [9.141, 7.806, 17.07], [10.028, 5.927, 16.643], [5.252, 6.106, 20.67], [2.037, 0.852, 13.01], [1.833, 9.334, 17.47], [5.29, 8.832, 20.883], [0.401, 4.415, 16.128]]}, "structure_after_r2SCAN": {"cell_angstrom": [10.5, 10.5, 30.0], "elements": "Si O O O O Si Si O O O Si O Si O O Si Si O Si Si O O O O O O O Si O O Si O O O O O O O Si O Si Si O O Si O Si O O O O Si O O O O Si O O O Si O O Si O O Si O O Si Si Si O Hf Hf O O O O O O O O Hf O Hf O O O O O Hf O Hf O Hf O O O O O Hf Hf O O Hf Hf O O O O O Hf Hf O O O O Hf Hf O O O O Hf Hf O O O O Hf Hf O O Hf Hf O Hf Hf O O O Hf O O Ta O O Ta Ta O Y Y O O O Y O Y O O O Ta O O O O O", "tags": "000001011011011100101010101100101100001101100101011011011110000110100100221222121111112221212121122121112212111222111122122112111222222112212211111111111111111111111111", "positions_angstrom": [[2.89, 8.423, 6.05], [7.888, 6.806, 6.398], [8.286, 2.009, 7.376], [9.665, 8.575, 5.902], [4.387, 8.602, 5.474], [8.173, 4.162, 11.212], [6.776, 9.222, 8.931], [4.132, 3.746, 9.982], [8.848, 8.57, 13.148], [8.072, 8.752, 8.067], [1.225, 2.138, 12.397], [1.823, 5.473, 10.658], [1.938, 3.24, 7.116], [6.128, 9.965, 10.156], [8.917, 5.213, 16.462], [8.679, 6.685, 9.872], [1.843, 8.073, 8.591], [3.144, 2.26, 6.637], [7.575, 9.472, 13.653], [1.388, 6.0, 6.591], [5.943, 1.918, 10.847], [4.971, 0.527, 5.884], [0.48, 8.944, 14.711], [1.742, 9.541, 5.692], [10.174, 7.322, 10.105], [8.966, 5.626, 8.586], [7.355, 7.681, 9.904], [10.269, 7.904, 13.653], [0.643, 9.047, 8.049], [0.4, 2.81, 6.812], [9.601, 1.69, 10.27], [2.182, 4.626, 6.354], [4.68, 1.874, 13.495], [8.337, 3.401, 12.656], [7.006, 9.18, 5.639], [5.868, 2.868, 6.329], [1.496, 6.551, 8.123], [10.315, 5.756, 6.294], [3.58, 0.754, 13.754], [6.334, 8.513, 14.105], [8.16, 8.385, 6.473], [6.858, 0.57, 11.048], [8.74, 5.668, 11.167], [10.125, 0.452, 6.422], [8.85, 5.644, 6.962], [10.566, 1.403, 11.514], [0.329, 9.528, 6.512], [2.081, 8.03, 10.18], [4.987, 1.571, 8.388], [9.042, 3.214, 10.195], [0.756, 7.38, 12.447], [9.874, 1.693, 7.394], [8.304, 0.722, 10.374], [6.572, 4.354, 11.148], [2.157, 7.042, 5.614], [4.075, 9.707, 13.555], [4.72, 8.442, 14.357], [2.085, 3.026, 11.343], [8.036, 10.426, 14.851], [5.635, 9.435, 7.804], [4.702, 1.822, 6.795], [6.578, 3.609, 8.69], [3.113, 8.473, 7.666], [1.059, 6.952, 10.897], [0.614, 3.004, 13.589], [1.97, 3.516, 8.701], [2.488, 4.019, 10.155], [10.328, 1.296, 8.878], [8.047, 4.34, 6.498], [5.392, 2.802, 9.509], [7.188, 3.207, 7.22], [5.518, 9.542, 6.191], [4.006, 2.609, 22.48], [0.505, 1.139, 23.873], [5.831, 7.906, 19.055], [7.501, 2.609, 22.484], [5.75, 5.096, 24.25], [5.756, 7.538, 24.301], [9.196, 6.553, 20.567], [5.757, 10.346, 24.246], [7.437, 6.711, 18.655], [2.386, 9.219, 20.491], [9.217, 9.256, 20.642], [4.066, 10.654, 20.243], [7.449, 9.213, 18.738], [5.756, 2.737, 18.843], [0.502, 5.137, 22.293], [0.5, 7.86, 22.488], [0.51, 10.388, 22.289], [0.472, 8.959, 18.858], [2.258, 10.343, 24.244], [9.113, 7.901, 19.019], [4.003, 5.138, 22.294], [3.934, 5.391, 20.126], [0.503, 2.612, 22.487], [7.53, 5.31, 20.186], [7.042, 4.413, 14.616], [4.004, 7.858, 22.49], [9.251, 5.096, 24.248], [4.009, 6.872, 18.484], [7.508, 7.856, 22.482], [10.784, 9.59, 16.598], [10.881, 5.281, 20.139], [7.407, 1.443, 18.515], [2.258, 2.285, 24.296], [4.006, 1.139, 23.871], [7.644, 1.042, 16.423], [9.249, 7.541, 24.308], [10.305, 6.241, 18.431], [5.75, 3.982, 20.572], [9.325, 1.206, 20.231], [4.01, 10.383, 22.289], [7.504, 6.39, 23.877], [9.252, 3.726, 22.775], [5.566, 5.644, 16.617], [2.08, 6.594, 19.96], [2.379, 1.298, 20.579], [8.621, 2.778, 16.151], [7.502, 1.141, 23.876], [9.253, 8.976, 22.772], [5.73, 1.281, 20.338], [2.251, 5.093, 24.249], [9.257, 10.349, 24.241], [9.224, 3.996, 20.54], [2.297, 2.691, 19.103], [2.253, 8.974, 22.772], [0.867, 1.347, 18.59], [3.933, 1.372, 18.371], [5.801, 10.687, 16.606], [5.751, 2.29, 24.303], [5.752, 3.728, 22.775], [5.756, 8.974, 22.774], [2.247, 7.535, 24.302], [7.504, 10.386, 22.292], [0.499, 6.389, 23.878], [7.569, 10.657, 20.153], [2.281, 4.07, 20.677], [2.254, 3.727, 22.773], [4.0, 6.388, 23.88], [0.747, 3.905, 18.669], [9.251, 2.289, 24.302], [7.505, 5.134, 22.294], [0.517, 10.61, 20.163], [7.382, 4.067, 18.546], [3.958, 3.969, 18.685], [7.007, 4.505, 16.468], [9.967, 6.54, 14.529], [3.209, 0.832, 15.386], [4.006, 10.458, 16.819], [2.435, 8.172, 18.743], [7.012, 10.557, 12.55], [9.456, 2.588, 18.473], [3.475, 6.26, 16.084], [9.445, 0.417, 17.118], [4.098, 6.971, 14.175], [6.054, 2.842, 16.757], [6.03, 3.42, 12.947], [4.275, 8.655, 15.978], [9.478, 4.035, 14.389], [1.721, 7.398, 17.099], [4.207, 9.288, 18.638], [9.554, 8.073, 16.888], [10.505, 6.283, 16.474], [5.67, 6.493, 20.444], [2.21, 0.964, 12.938], [2.202, 9.804, 17.403], [5.726, 9.209, 20.656], [1.423, 5.192, 15.885]]}, "run_times": ["melt and quench of 2 cells with the learned potential PET-MAD, 64 runs (168 atoms): 2,266 to 6,217 s each on 4 vCPUs (AMD EPYC, Intel Xeon).", "r²SCAN relaxation, 128 runs (168 atoms): 132 to 744 s each on 16 vCPUs (AMD EPYC, Intel Xeon).", "HSE06 single point, 4 runs (168 atoms): 416 to 631 s each on 16 vCPUs (AMD EPYC)."]}